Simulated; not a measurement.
{"formula": "KLi2VO4", "space_group": "I-42m", "property": "refractive index and optical absorption", "method": {"name": "r²SCAN by independent particles, moved to HSE06's gap, without excitons, local fields, phonons or spin–orbit coupling", "program": "dft", "known_error": "In our tests on 54 crystals with direct gaps over 1.2 eV, it missed the refractive index measured below the gap by 3% on average, while Abbe numbers were about a quarter too high, and absorption near the edge was often only half the measured."}, "notes": ["The onsets share the error of HSE06's gap. In our tests on 35 oxides of early transition metals to which it gave over 4 eV, HSE06's gap was always wider than the measured one, mostly an edge of absorption, by 1.0 eV on average.", "Coordinates of k are in the reciprocal axes of the conventional cell.", "The remaining notes are on the crystal's structure and ground state.", "In a chromate or an alkali metal's vanadate, the gap in r²SCAN can be too wide, as four were by 15 to 23% in our tests."], "values": {"refractive_index_at_long_wavelengths": 1.82, "electronic_permittivity": 3.31, "refractive_index_at_589_nm": 1.86, "refractive_index_at_589_nm_by_polarisation": {"across c": 1.84, "along c": 1.88}, "birefringence_at_long_wavelengths": 0.029, "birefringence_at_589_nm": 0.031, "abbe_number": 32, "onset_of_direct_absorption_at_1_per_μm_eV": 5.52, "onset_above_band_gap_eV": 0.03, "onset_of_direct_absorption_at_10_per_μm_eV": 5.68, "direct_absorption_at_589_nm_per_μm": 0, "efficiency_of_an_ideal_solar_cell_0.5_μm_thick_by_direct_absorption_percent": 0.0}, "structure": {"cell": {"a": 5.304, "c": 7.069}, "sites": [["K", "2a", 0, 0, 0], ["Li", "4d", 0, 0.5, 0.25], ["V", "2b", 0, 0, 0.5], ["O", "8i", 0.1843, 0.1843, 0.3561]], "relaxed_in": "r²SCAN", "starting_structure": "a calculated one from the Alexandria database"}, "ground_state": {"method": "r²SCAN", "program": "dft", "energy_above_hull_meV_per_atom": 48, "magnetic_order": "none"}, "notes_on_the_results": {"notes": ["Every transition is moved up by 1.29 eV, which makes the least direct gap 5.51 eV, as in HSE06. That is also its band gap, to within 0.02 eV.", "The transition across r²SCAN's least direct gap, at the zone-boundary point k = (0, 0, 1), is weak: its Kane energy 2|p|²/m is 0.31 eV, as a mean over polarisations (0.46 across c and 0.00 along c). That is summed over the 2 transitions within about 0.03 eV of the lowest. The first transition at that point whose mean Kane energy is 1 eV or more lies 0.16 eV higher.", "The polarisations' onsets lie close together: their spread, from where one reaches 1 per μm to where all do, is 0.01 eV.", "Up to 13 eV, the mean ε₂, smoothed by 0.1 eV, has peaks of 4.5 at 6.1 eV, 6.9 at 8.5 eV and 2.2 at 12.5 eV."]}, "run_times": {"this_property": ["HSE06 single point with band energies (8 atoms, 75 k-points, bands at 4 k-points): 12 s on 16 vCPUs (Intel Xeon).", "r²SCAN single point with independent-particle optics (8 atoms, 192 k-points, 48-point k-mesh for the optics, 54 bands, k·p interpolation between the k-points): 22 s on 4 vCPUs (Intel Xeon).", "r²SCAN single point with independent-particle optics (8 atoms, 192 k-points, 1 k-point for the optics, 19 empty bands): 10 s on 4 vCPUs (Intel Xeon).", "Together these used 5.3 vCPU-minutes."]}}